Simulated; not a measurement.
{"formula": "CrCo2Pt3", "space_group": "Cmmm", "property": "Bader charges", "method": {"name": "r²SCAN, with Bader's analysis of the density", "program": "our DFT code", "known_error": "In our tests on over 100 crystals, our DFT code's and VASP's mean charges of an element differed by 0.01 e in the median, and by about 0.3 e at most, in perchlorates, where our DFT code's match a calculation with all the electrons."}, "notes": ["Sites are numbered by element in the order of the structure's list, and are given only where an element's atoms differ by 0.05 e or more.", "A Bader charge is not an oxidation state: in a salt it's usually smaller, and in an alloy it also counts how the atoms share the space.", "Our own script averages the atoms' charges, and gives any maximum of the density on a bond between two like atoms of a non-metal or metalloid to those atoms.", "Electrons between the atoms, as in an electride, count as an atom's unless the density has a maximum there.", "The values leave out spin–orbit coupling.", "The remaining notes are on the crystal's structure and ground state.", "r²SCAN puts the magnetic metals Cr, Fe and Co too low in energy beside many of their compounds, so one that has been made can seem unstable, most of all where that element is among its competing phases.", "A non-collinear magnetic order, of which none was calculated, may be lower.", "r²SCAN can give a metal moments that are too large, or that the real one lacks, and can choose the wrong order."], "caution": "The crystal's structure or ground state is in some doubt; see the notes after the results.", "values": {"mean_charges_e": {"Cr": 1.04, "Co": 0.56, "Pt": -0.72}, "charges_of_unlike_sites_e": {"Co1": 0.49, "Co2": 0.57, "Co3": 0.59}, "mean_basin_volumes_Å3": {"Cr": 9.8, "Co": 10.2, "Pt": 17.5}}, "structure": {"cell": {"a": 3.861, "b": 11.527, "c": 7.439}, "sites": [["Cr", "4i", 0, 0.3349, 0], ["Co", "2a", 0, 0, 0], ["Co", "2d", 0, 0, 0.5], ["Co", "4j", 0, 0.3316, 0.5], ["Pt", "4l", 0, 0.5, 0.2548], ["Pt", "8n", 0, 0.1659, 0.2529]], "relaxed_in": "r²SCAN", "starting_structure": "a calculated one from the Alexandria database"}, "ground_state": {"method": "r²SCAN", "program": "our DFT code", "energy_above_hull_meV_per_atom": 44, "magnetic_order": "ferrimagnetic"}, "notes_on_the_results": {"notes": ["The remaining notes are on the crystal's structure and ground state.", "In its magnetic order, a distortion shifts atoms by up to 0.02 Å, which is averaged out in the structure that is given."]}, "run_times": {"this_property": ["Our DFT code, r²SCAN single point with Bader charges (12 atoms, 540 k-points, spin-polarised): 13 min on 16 vCPUs (Intel Xeon)."]}}